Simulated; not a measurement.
{"formula": "Ru2HfSi", "space_group": "Fm-3m", "property": "orbital make-up of the electronic states", "method": {"name": "r²SCAN, with Löwdin's projections of the states", "program": "our DFT code", "known_error": "In our tests on 61 crystals, our DFT code and VASP agreed within 0.05 eV on a centre and 1 point on a share nine times in ten, but another choice of orbitals often changes a share by 10 to 60% of itself, and typically moves a centre by 0.1 eV, or by 0.3 for an early metal's d and 0.7 for a metal's p."}, "notes": ["Our DFT code projects the states on free atoms' orbitals, made orthogonal by Löwdin's method, and our own script averages over energy, so counts and shares are approximate.", "A shell's centre is the mean energy of the middle 80% of its filled states, over all its element's atoms, and its marks are the means around their 10% and 90% points. Its count includes its share of the bonds, so a formally empty shell has one too.", "Energies are from the valence-band top, and states are counted down to −12 eV, or −17 for Hf 5d and Si 3p. A shell may have gaps between its marks, so its centre is a mean and needn't be a level. Weight in a distant band can pull a mark far out, and the centre too.", "The shares of the highest filled and the lowest empty state are means over any states that are degenerate with them. Those within 0.3 eV can differ, since a flatter band nearby can outweigh that state.", "The rest of the states lies in shells that aren't named, such as most elements' outer s, or in no orbital, as between the atoms. Most metals' empty p shells aren't projected on, so their neighbours' counts and shares take in part of that weight.", "These states are calculated without spin–orbit coupling, which would split Hf 5d.", "The remaining notes are on the crystal's structure and ground state.", "In an intermetallic compound, boride, carbide or silicide of a transition metal, the gap in r²SCAN can be too wide as well as too narrow."], "values": {"filled_shells": {"Ru 4d": {"electrons_per_atom": 7.5, "centre_eV": -3.18, "lower_mark_eV": -5.5, "upper_mark_eV": -1.5}, "Hf 5d": {"electrons_per_atom": 3.0, "centre_eV": -3.76, "lower_mark_eV": -7.2, "upper_mark_eV": -1.7}, "Si 3p": {"electrons_per_atom": 2.7, "centre_eV": -4.9, "lower_mark_eV": -6.6, "upper_mark_eV": -2.1}}, "shares_within_0.3_eV_of_the_valence_band_top_percent": {"Ru 4d": 44, "Hf 5d": 42, "Si 3p": 3, "the rest": 11}, "shares_within_0.3_eV_of_the_conduction_band_bottom_percent": {"Ru 4d": 88, "Si 3p": 6, "Hf 5d": 5, "the rest": 1}, "shares_of_the_highest_filled_state_percent": {"Hf 5d": 51, "Ru 4d": 36, "the rest": 13}, "shares_of_the_lowest_empty_state_percent": {"Ru 4d": 100}}, "structure": {"cell": {"a": 6.146}, "sites": [["Ru", "8c", 0.25, 0.25, 0.25], ["Hf", "4a", 0, 0, 0], ["Si", "4b", 0.5, 0.5, 0.5]], "relaxed_in": "r²SCAN", "starting_structure": "a calculated one from the Open Quantum Materials Database"}, "ground_state": {"method": "r²SCAN", "program": "our DFT code", "energy_above_hull_meV_per_atom": 0, "magnetic_order": "none"}, "run_times": {"this_property": ["Our DFT code, r²SCAN single point with density of states (4 atoms, 8×8×8 k-mesh, 16×16×16 k-mesh for the density of states): 7 s on 4 vCPUs (AMD EPYC)."]}}